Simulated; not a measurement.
{"title": "CH₄(g) + H* → CH₃* + H₂(g), at a surface Si atom on H-covered 3C-SiC(001)-2×1", "sort": "exchange with a surface group", "process": "epitaxy on 3C-SiC from the vapour, or its doping, pretreatment or contamination", "equation": "CH₄(g) + H* → CH₃* + H₂(g)", "surface": "H-covered 3C-SiC(001)-2×1: rows of dimers, eight to a cell, on the face that ends in Si. Each dangling bond bears H. The site is a surface Si atom. In the equation, * marks a group on the surface.", "molecules": ["methane"], "series": [{"series": "exchange with a surface group, as the reaction changes (crystal: 3C-SiC; face: (001)-2×1; cover of the other sites: H; at a surface Si atom)", "what_changes": "the reaction", "here": "CH₄(g) + H* → CH₃* + H₂(g)"}], "method": {"slab": "The slab has 7 atomic layers, and was built at the bulk's r²SCAN+rVV10 lattice constants. Its lowest two layers are held, as is the underside's ending of H on dimers. The top's reconstruction and cover were chosen, and weren't tested against others. For this record DFT relaxed all but the 48 held atoms of the slab's 144 (Si₆₄C₄₈H₃₂), in a periodic cell of 12.31 by 12.31 Å at 90° (1.52 nm²) that is 25 Å high.", "dft": "Plane-wave PAW DFT in our DFT code, with a cutoff of 510 eV (around which the plane waves fade out), a 2×2 mesh of k-points shifted from Γ by 0.5 and 0.5 of a step, Gaussian smearing of 0.02 eV and a dipole correction. Each gas is one molecule in a box, at the same cutoff. Structures were converged on r²SCAN+rVV10's own forces, to 0.03 eV/Å unless a doubt says otherwise, by our optimiser, in which a learned potential only chooses the next point. Each energy is then a single point with a search for lower electronic states, magnetic ones included. The values in HSE06-D3(BJ), rev-vdW-DF2, RPBE and ωB97M-V are such single points on r²SCAN+rVV10's structures, and not those methods' own minima or saddles. RPBE has no dispersion term, so can put a state that dispersion binds, as it does a large adsorbed molecule, far too high.", "search": "Paths were searched with the potential PET-MAD (PET-MAD-S 1.6, learned from r²SCAN without spin), with D3(BJ) added. From 1 choice of reacting atoms it relaxed 112 poses with the bonds half made, tried to climb from 16 of them to saddles, and drove the bonds from 10 other starts, and found 26 paths, repeats included. 2 of the lowest paths were then tried in DFT. The record gives one that runs downhill from the gas if there is one, and otherwise the lowest, preferring those without side reactions. Each saddle has a negative curvature in DFT, and was followed down on both sides. A lower path, or another reaction altogether, may exist. Any barrier between the gas and the path's start wasn't searched for in DFT.", "zero_point_terms": "They are harmonic, from the vibrations of 13 atoms at and around the reacting bonds, with all the others held. Each is for r²SCAN+rVV10's own states, and needn't suit a method whose value is between others.", "warnings": "The optimiser's points go through the program's interface for dynamics, which can warn of a trajectory's energy whenever the search jumps to an unrelated structure. A real change of electronic state at a given structure shows against its single point, and is then listed as a doubt."}, "known_errors": ["This sort of step hasn't been checked against measurements. Where 17 of our saddles' energies from the gas were set against experiments, mostly for small molecules on silicon and metals, r²SCAN+rVV10 was off by 0.38 eV on average (70% of their mean size), and too low in 16. On the same structures the error was 0.30 eV (55%) in rev-vdW-DF2, 0.28 eV (51%) in RPBE.", "In 94 random steps of this kind, a second search with two to four times the tries found a path more than 0.1 eV lower, or one with no barrier, in 6, where barriers averaged 1.0 eV. Six slower ones hadn't ended, and neither search can find a mechanism that wasn't among its routes.", "On our structures, mostly of non-metals, VASP's single points repeated 133 of r²SCAN+rVV10's barriers to 0.008 eV on average (1% of their mean size), and 159 reaction energies to 0.012 eV (1%). A finer k-mesh moved such values by under 0.01 eV on average (under 1%), and by 0.17 eV at most.", "Energies are electronic ones, extrapolated to no smearing, with no zero-point, thermal or entropy terms and no spin–orbit coupling. They hold for this slab and coverage, and the slab's size wasn't varied for this case."], "reacting_bonds": {"site_and_mechanism": "the two bonds swap partners", "bonds_to_form": ["C145–Si11", "H146–H143"], "bonds_to_break": ["C145–H146", "Si11–H143"]}, "outcome": "One saddle was found on the path.", "values": [{"quantity": "barrier", "definition": "The energy of the saddle less that of the path's start.", "eV": {"r²SCAN+rVV10": 3.27, "HSE06-D3(BJ)": 3.24, "rev-vdW-DF2": 3.25, "RPBE": 3.56, "ωB97M-V": 3.54}, "agreement": "The slab's 4 methods with dispersion span 0.30 eV, or 9% of r²SCAN+rVV10's value.", "zero_point_term_to_add_eV": {"r²SCAN+rVV10": -0.07}}, {"quantity": "saddle's energy from the gas", "definition": "The energy of the saddle less that of the reactants apart. It's negative where the saddle lies below the gas's level.", "eV": {"r²SCAN+rVV10": 3.16, "HSE06-D3(BJ)": 3.1, "rev-vdW-DF2": 3.14, "RPBE": 3.63, "ωB97M-V": 3.41}, "agreement": "The slab's 4 methods with dispersion agree on the sign, and span 0.31 eV, or 10% of r²SCAN+rVV10's value. RPBE, without dispersion, has the same sign as r²SCAN+rVV10.", "zero_point_term_to_add_eV": {"r²SCAN+rVV10": -0.05}}, {"quantity": "reverse barrier", "definition": "The energy of the saddle less that of the path's end.", "eV": {"r²SCAN+rVV10": 2.86, "HSE06-D3(BJ)": 2.84, "rev-vdW-DF2": 2.87, "RPBE": 3.0, "ωB97M-V": 3.15}, "agreement": "The slab's 4 methods with dispersion span 0.31 eV, or 11% of r²SCAN+rVV10's value.", "zero_point_term_to_add_eV": {"r²SCAN+rVV10": 0.07}}, {"quantity": "largest rise", "definition": "Each method's own largest rise from one state to a later one, between the reactants and the products, among the states that it calculated. In r²SCAN+rVV10 it's from the path's start to the saddle.", "eV": {"r²SCAN+rVV10": 3.27, "HSE06-D3(BJ)": 3.24, "rev-vdW-DF2": 3.25, "RPBE": 3.63, "ωB97M-V": 3.54}, "agreement": "The slab's 4 methods with dispersion span 0.30 eV, or 9% of r²SCAN+rVV10's value.", "zero_point_term_to_add_eV": {"r²SCAN+rVV10": -0.07}}, {"quantity": "adsorption energy", "definition": "The energy of the path's start less that of the reactants apart. It's negative where the gas binds, before it reacts. Only places near the reacting sites were searched.", "eV": {"r²SCAN+rVV10": -0.1, "HSE06-D3(BJ)": -0.14, "rev-vdW-DF2": -0.11, "RPBE": 0.06, "ωB97M-V": -0.13}, "agreement": "The slab's 4 methods with dispersion agree on the sign, and span 0.04 eV. RPBE, without dispersion, has the opposite sign to r²SCAN+rVV10.", "zero_point_term_to_add_eV": {"r²SCAN+rVV10": 0.02}}, {"quantity": "reaction energy", "definition": "The energy of the products apart less that of the reactants apart. It's negative where the step releases energy. The surface after was relaxed from this path's end, and may not be in its lowest form.", "eV": {"r²SCAN+rVV10": 0.33, "HSE06-D3(BJ)": 0.31, "rev-vdW-DF2": 0.31, "RPBE": 0.62, "ωB97M-V": 0.31}, "agreement": "The slab's 4 methods with dispersion agree on the sign, and span 0.02 eV, or 6% of r²SCAN+rVV10's value. RPBE, without dispersion, has the same sign as r²SCAN+rVV10.", "zero_point_term_to_add_eV": {"r²SCAN+rVV10": -0.16}}, {"quantity": "reaction energy before anything leaves", "definition": "The energy of the path's end less that of the reactants apart.", "eV": {"r²SCAN+rVV10": 0.3, "HSE06-D3(BJ)": 0.26, "rev-vdW-DF2": 0.27, "RPBE": 0.63, "ωB97M-V": 0.26}, "agreement": "The slab's 4 methods with dispersion agree on the sign, and span 0.04 eV, or 13% of r²SCAN+rVV10's value. RPBE, without dispersion, has the same sign as r²SCAN+rVV10.", "zero_point_term_to_add_eV": {"r²SCAN+rVV10": -0.12}}, {"quantity": "desorption energy of what leaves", "definition": "The energy of the products apart less that of the path's end. It includes the surface's relaxation afterwards, and no barrier to it was searched for.", "eV": {"r²SCAN+rVV10": 0.03, "HSE06-D3(BJ)": 0.05, "rev-vdW-DF2": 0.04, "RPBE": -0.01, "ωB97M-V": 0.04}, "agreement": "The slab's 4 methods with dispersion agree on the sign, and span 0.02 eV.", "zero_point_term_to_add_eV": {"r²SCAN+rVV10": -0.04}}], "rate_constants": {"about": "log₁₀ of rates in s⁻¹ over one saddle at one site, by harmonic transition-state theory. Each takes its method's energies, and r²SCAN+rVV10's quantum vibrations of the atoms that the zero-point terms cover, with those under 50 cm⁻¹ raised to that. The spread is that of the methods with dispersion. It isn't the whole error, since tunnelling, other paths, anharmonic motion and the other atoms' entropy are left out. None is given where a barrier is too low for the theory, or from a molecule that the method binds by under 3kT. They haven't been checked against measurements, and aren't rates of growth or etching.", "tables": [{"of": "From the gas over the saddle. It's for a free site and an ideal gas at 1 Torr, and holds while adsorbed molecules mostly desorb again. None is given where they would mostly fill the site.", "rates": [{"celsius": 1100, "log10_per_second": {"r²SCAN+rVV10": -8.1, "HSE06-D3(BJ)": -7.9, "rev-vdW-DF2": -8.0, "RPBE": -9.8, "ωB97M-V": -9.0}, "spread_in_decades": 1.1}, {"celsius": 1350, "log10_per_second": {"r²SCAN+rVV10": -6.2, "HSE06-D3(BJ)": -6.0, "rev-vdW-DF2": -6.2, "RPBE": -7.7, "ωB97M-V": -7.0}, "spread_in_decades": 1.0}, {"celsius": 1600, "log10_per_second": {"r²SCAN+rVV10": -4.8, "HSE06-D3(BJ)": -4.7, "rev-vdW-DF2": -4.8, "RPBE": -6.1, "ωB97M-V": -5.5}, "spread_in_decades": 0.8}]}]}, "states": {"about": "All of these are r²SCAN+rVV10's, unless a key names another method. An atom's number is its place in the cell, and a bonded neighbour is any atom within about 1.3 times the sum of the covalent radii, which at a saddle can be a mere contact. Energies count from the surface before the step, with any arriving gas far away. An imaginary wavenumber is from DFT's curvature along a direction that the optimiser's model gave, so its size is a lower limit. Stiff vibrations are the harmonic ones above 1300 cm⁻¹, of the atoms around the reacting bonds alone. Bader's charges are left out where their basins were doubtful, and on a slab with covalent bonds between like atoms, where their signs can mislead. Löwdin's are on another scale, and are too positive by the electrons that their orbitals miss, as their mean shows. A slab's gap and edges are those of the whole thin slab at its k-points, surface states and underside included, so they aren't the material's own. Those points omit Γ, so they can overstate even the slab's gap, and serve only to compare states. Where a molecule has no bound empty level, its LUMO is a state of its box. The dipole is the whole cell's, and is positive where its positive end is on top.", "in_order": [{"state": "the surface before the step", "is": "a minimum", "lengths_Å": {"Si11–H143": 1.49}, "stiff_vibrations_per_cm": [2198, 2203], "bonded_neighbours_Å": {"Si11": "H143 1.49, C23 1.89, C27 1.89, Si12 2.38", "H143": "Si11 1.49"}, "loewdin_charges_e": {"Si11": 0.65, "H143": -0.08, "mean of all atoms": 0.04}, "gap_eV": {"r²SCAN+rVV10": 2.49, "HSE06-D3(BJ)": 3.03}, "band_edges_from_the_vacuum_eV": {"r²SCAN+rVV10": {"highest_filled": -5.5, "lowest_empty": -3.01}, "HSE06-D3(BJ)": {"highest_filled": -5.82, "lowest_empty": -2.79}}, "dipole_e_Å": 0.13}, {"state": "the arriving gas", "is": "a molecule of CH₄", "lengths_Å": {"C145–H146": 1.09}, "bonded_neighbours_Å": {"C145": "H147 1.09, H149 1.09, H148 1.09, H146 1.09", "H146": "C145 1.09"}, "loewdin_charges_e": {"C145": -0.65, "H146": 0.21, "mean of all atoms": 0.04}, "homo_lumo_gap_eV": {"r²SCAN+rVV10": 9.74, "HSE06-D3(BJ)": 10.18}}, {"state": "the path's start", "is": "a minimum", "energy_eV": -0.1, "lengths_Å": {"C145–Si11": 4.33, "H146–H143": 2.67, "C145–H146": 1.09, "Si11–H143": 1.49}, "bonded_neighbours_Å": {"Si11": "H143 1.49, C23 1.89, C27 1.89, Si12 2.38", "H143": "Si11 1.49", "C145": "H147 1.09, H149 1.09, H148 1.09, H146 1.09", "H146": "C145 1.09"}, "loewdin_charges_e": {"Si11": 0.65, "H143": -0.08, "C145": -0.64, "H146": 0.18, "mean of all atoms": 0.04}, "gap_eV": {"r²SCAN+rVV10": 2.49, "HSE06-D3(BJ)": 3.03}, "dipole_e_Å": 0.14}, {"state": "the saddle", "is": "a saddle", "energy_eV": 3.16, "lengths_Å": {"C145–Si11": 2.19, "H146–H143": 1.06, "C145–H146": 1.39, "Si11–H143": 1.72}, "angles_deg": {"H146–C145–Si11": 48, "H143–Si11–C145": 76, "C145–H146–H143": 168, "Si11–H143–H146": 68}, "imaginary_wavenumber_per_cm": 1338, "stiff_vibrations_per_cm": [1394, 1431, 1668, 1896, 2180, 2985, 3092, 3151], "bonded_neighbours_Å": {"Si11": "H146 1.64, H143 1.72, C23 1.87, C27 1.87, C145 2.19, Si12 2.41", "H143": "Si11 1.72", "C145": "H149 1.09, H147 1.09, H148 1.10, H146 1.39, Si11 2.19", "H146": "C145 1.39, Si11 1.64"}, "loewdin_charges_e": {"Si11": 0.92, "H143": -0.19, "C145": -0.71, "H146": 0.22, "mean of all atoms": 0.04}, "gap_eV": {"r²SCAN+rVV10": 2.17, "HSE06-D3(BJ)": 2.69}, "dipole_e_Å": 0.31}, {"state": "the path's end", "is": "a minimum", "energy_eV": 0.3, "lengths_Å": {"C145–Si11": 1.89, "H146–H143": 0.74, "C145–H146": 3.99, "Si11–H143": 5.43}, "stiff_vibrations_per_cm": [1445, 1458, 2186, 3034, 3108, 3126, 4411], "bonded_neighbours_Å": {"Si11": "C145 1.89, C27 1.90, C23 1.90, Si12 2.37", "H143": "H146 0.74", "C145": "H148 1.09, H149 1.09, H147 1.09, Si11 1.89", "H146": "H143 0.74"}, "loewdin_charges_e": {"Si11": 0.82, "H143": 0.03, "C145": -0.75, "H146": 0.05, "mean of all atoms": 0.04}, "gap_eV": {"r²SCAN+rVV10": 2.49, "HSE06-D3(BJ)": 3.04}, "dipole_e_Å": 0.22}, {"state": "the surface after the step", "is": "a minimum", "lengths_Å": {"C145–Si11": 1.88}, "stiff_vibrations_per_cm": [1445, 1456, 2185, 3034, 3110, 3127], "bonded_neighbours_Å": {"Si11": "C145 1.88, C27 1.90, C23 1.90, Si12 2.37", "C145": "H148 1.09, H149 1.09, H147 1.09, Si11 1.88"}, "loewdin_charges_e": {"Si11": 0.82, "C145": -0.75, "mean of all atoms": 0.04}, "gap_eV": {"r²SCAN+rVV10": 2.5, "HSE06-D3(BJ)": 3.04}, "band_edges_from_the_vacuum_eV": {"r²SCAN+rVV10": {"highest_filled": -5.4, "lowest_empty": -2.91}, "HSE06-D3(BJ)": {"highest_filled": -5.73, "lowest_empty": -2.69}}, "dipole_e_Å": 0.22}, {"state": "the leaving gas", "is": "a molecule of H₂", "lengths_Å": {"H146–H143": 0.74}, "stiff_vibrations_per_cm": [4431], "bonded_neighbours_Å": {"H143": "H146 0.74", "H146": "H143 0.74"}, "loewdin_charges_e": {"H143": 0.04, "H146": 0.04, "mean of all atoms": 0.04}, "homo_lumo_gap_eV": {"r²SCAN+rVV10": 10.91, "HSE06-D3(BJ)": 11.49}}]}, "structures": {"about": "Positions in Å of the reacting groups and the atoms that hold them, with the vacuum along +z. The slab is periodic in its plane, so two bonded atoms may be printed a cell apart. The minima and saddles are r²SCAN+rVV10's.", "the path's start": "Si11 6.50 6.15 13.79; Si12 8.89 6.16 13.79; C23 6.18 4.61 12.76; C27 6.18 7.70 12.76; H143 5.79 6.15 15.09; C145 7.98 7.67 17.57; H146 7.35 7.62 16.68; H147 8.64 8.53 17.50; H148 7.35 7.76 18.45; H149 8.58 6.76 17.63", "the saddle": "Si11 6.46 6.16 13.75; Si12 8.87 6.16 13.77; C23 6.19 4.59 12.76; C27 6.19 7.72 12.76; H143 4.77 6.16 14.07; C145 6.34 6.15 15.94; H146 5.35 6.16 14.96; H147 6.93 7.05 16.13; H148 5.48 6.15 16.62; H149 6.93 5.26 16.13", "the path's end": "Si11 6.52 6.16 13.84; Si12 8.89 6.16 13.77; C23 6.17 4.62 12.78; C27 6.17 7.70 12.78; H143 2.74 4.44 17.33; C145 5.88 6.18 15.61; H146 2.85 4.92 17.88; H147 6.73 6.25 16.29; H148 5.22 7.03 15.80; H149 5.33 5.27 15.86"}, "run_times": ["relaxations with the learned potential PET-MAD and D3(BJ) (144 atoms): 103 s on 8 vCPUs (AMD EPYC).", "search for the step's paths with the learned potential PET-MAD and D3(BJ) (149 atoms): 1,741 s on 16 vCPUs (AMD EPYC).", "r²SCAN+rVV10 relaxation in our DFT code, with the learned potential PET-MAD choosing the steps, 3 runs (144 to 149 atoms): 52 to 90 s each on 16 vCPUs (AMD EPYC, Intel Xeon).", "r²SCAN+rVV10 single point in our DFT code, with a search for lower electronic states, 6 runs (144 to 149 atoms): 103 to 350 s each on 16 vCPUs (AMD EPYC, Intel Xeon).", "r²SCAN+rVV10 relaxation of a molecule in our DFT code, with the learned potential PET-MAD choosing the steps, 2 runs (2 to 5 atoms): 19 to 22 s each on 8 vCPUs (AMD EPYC).", "r²SCAN+rVV10 single point of a molecule in our DFT code, with a search for lower electronic states, 2 runs (2 to 5 atoms): 26 to 34 s each on 8 vCPUs (AMD EPYC, AMD EPYC 9755).", "r²SCAN+rVV10 search for saddles and their ends in our DFT code, with the learned potential PET-MAD choosing the steps (149 atoms): 688 s on 16 vCPUs (AMD EPYC).", "rev-vdW-DF2 single point of a molecule in our DFT code, with a search for lower electronic states, 2 runs (2 to 5 atoms): 11 to 14 s each on 8 vCPUs (AMD EPYC).", "RPBE single point of a molecule in our DFT code, with a search for lower electronic states, 2 runs (2 to 5 atoms): 8 to 14 s each on 8 vCPUs (AMD EPYC, AMD EPYC 9755).", "HSE06-D3(BJ) single point of a molecule in our DFT code, with a search for lower electronic states, 2 runs (2 to 5 atoms): 11 to 15 s each on 8 vCPUs (AMD EPYC).", "ωB97M-V single point of a molecule in our DFT code, with a search for lower electronic states, 2 runs (2 to 5 atoms): 28 to 57 s each on 8 vCPUs (AMD EPYC, AMD EPYC 9755).", "rev-vdW-DF2 single point in our DFT code, with a search for lower electronic states (144 atoms): 55 s on 16 vCPUs (AMD EPYC).", "RPBE single point in our DFT code, with a search for lower electronic states (144 atoms): 46 s on 16 vCPUs (AMD EPYC).", "HSE06-D3(BJ) single point in our DFT code, with a search for lower electronic states (144 atoms): 21 s on one H200.", "ωB97M-V single point in our DFT code, with a search for lower electronic states (144 atoms): 75 s on one H200.", "rev-vdW-DF2 single points on 4 structures in our DFT code, with a search for lower electronic states (149 atoms): 407 s on 16 vCPUs (Intel Xeon).", "RPBE single points on 4 structures in our DFT code, with a search for lower electronic states (149 atoms): 559 s on 16 vCPUs (AMD EPYC 9755).", "HSE06-D3(BJ) single points on 4 structures in our DFT code, with a search for lower electronic states (149 atoms): 91 s on one H100.", "ωB97M-V single points on 4 structures in our DFT code, with a search for lower electronic states (149 atoms): 288 s on one H100.", "r²SCAN+rVV10 force constants by finite differences in our DFT code, 5 runs (144 to 149 atoms): 442 to 2,182 s each on 16 vCPUs (AMD EPYC, Intel Xeon).", "r²SCAN+rVV10 force constants by finite differences in our DFT code, 2 runs (2 to 5 atoms): 31 to 51 s each on 8 vCPUs (AMD EPYC)."]}